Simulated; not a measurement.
{"formula": "Cu6MgO8", "space_group": "Fm-3m", "property": "magnetic moments under pressure", "method": {"name": "r²SCAN, from cells of slightly less and more volume with the shape and atoms relaxed, at 0 K", "program": "dft", "known_error": "In our tests of r²SCAN on three strongly magnetic metals, the net moment's fall with pressure was within 12% of the measured one in two of them, but three times too small in YFe₂, and in 29 crystals whose d ln m/d ln V was 1 or more, another meta-GGA found no magnetic order in half, and typically differed by a factor of two in the rest."}, "notes": ["The remaining notes are on the crystal's structure and ground state.", "Without a U, r²SCAN can turn an insulating oxide or halide with moments into a metal.", "r²SCAN can give a metal moments that are too large, or that the real one lacks, and can choose the wrong order."], "caution": "The crystal's structure or ground state is in some doubt; see the notes after the results.", "structure": {"cell": {"a": 9}, "sites": [["Cu", "24d", 0, 0.25, 0.25], ["Mg", "4a", 0, 0, 0], ["O", "32f", 0.1411, 0.1411, 0.1411]], "relaxed_in": "r²SCAN", "starting_structure": "a calculated one, made by putting other elements into a structure from the Materials Project or the Crystallography Open Database and relaxing it with the learned potential PET-OMat"}, "values": {"log_moment_slope_with_log_volume": 0.49, "hydrostatic_bulk_modulus_GPa": 148}, "ground_state": {"method": "r²SCAN", "program": "dft", "energy_above_hull_meV_per_atom": 16, "magnetic_order": "ferrimagnetic", "kind_of_order_is_decided_in_this_method": false}, "notes_on_the_results": {"notes": ["With 2% less and more volume (steps of 0.02 in ln V), and the shape and atoms relaxed, in the same magnetic order, the pressure changes by +3.10 and −2.83 GPa, which is a bulk modulus of 148 GPa.", "The integral of the spin density's size, which is 0.22 μB per atom, changes by −1.04% when squeezed and by +0.93% when stretched, so d ln m/d ln V is 0.49. The net moment changes by −0.010 and +0.007 μB per formula unit.", "The remaining notes are on the crystal's structure and ground state.", "The magnetic order is undecided, since the lowest states are too close to rank with confidence.", "In its magnetic order, a distortion strains the crystal by up to 0.7% and shifts atoms by up to 0.03 Å, which is averaged out in the structure that is given."]}, "run_times": {"this_property": ["r²SCAN relaxation in a fixed cell, 6 runs (15 atoms, 8×8×8 k-mesh, spin-polarised): from 30 s (1 step) to 56 s (5 steps) on 16 vCPUs (AMD EPYC), summing to 4.1 min."]}}